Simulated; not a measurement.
{"formula": "Bi4GeTe7", "space_group": "P-3m1", "property": "relaxed structure and ground state", "method": {"name": "HSEsol", "program": "dft", "in_general": "The crystal is relaxed with density functional theory in a plane-wave PAW code, using HSEsol, a hybrid of PBEsol with a quarter of exact exchange at short range, with spin. DFT starts from a learned potential's guess (PET-MAD or PET-OMat) where that lies near the starting structure, and from the starting structure too where the guess goes far. A few collinear magnetic orders are tried wherever a moment survives, and the relaxation keeps the starting symmetry unless such an order lowers it. All this is at 0 K, for perfectly ordered crystals, without zero-point energy, spin–orbit coupling, a Hubbard U or long-range dispersion forces. Here r²SCAN relaxes each crystal first and searches its magnetic orders. HSEsol then relaxes it again on a coarser k-mesh, and its energy is corrected to the usual mesh by the change that r²SCAN shows between the two. In HSE06, where we tested it, that leaves an error of about 2 meV per atom in an insulator, and up to 20 in a metal. Where both functionals give a crystal no moments and a gap of over 0.15 eV, and r²SCAN shows that the coarser mesh displaces its structure, that is corrected in the same way.", "caveats": ["Spin–orbit coupling, which is left out, may narrow or close this gap. In our tests on 266 insulators with bismuth, pooled over methods from PBE and r²SCAN to hybrids and G₀W₀, it took 0.45 eV off the gap in the median, and up to 1.7.", "HSEsol keeps HSE06's screening length, which HSE06's authors chose partly by its agreement with 13 solids' measured band gaps, and this crystal may have been among them.", "The real crystal has Ge and Bi partly mixed. This is an ordered model of it."]}, "structure": {"cell": {"a": 4.318, "c": 24.167}, "sites": [["Bi", "2d", "1/3", "2/3", 0.1526], ["Bi", "2d", "1/3", "2/3", 0.416], ["Ge", "1a", 0, 0, 0], ["Te", "1b", 0, 0, 0.5], ["Te", "2c", 0, 0, 0.2233], ["Te", "2d", "1/3", "2/3", 0.655], ["Te", "2d", "1/3", "2/3", 0.9328]], "relaxed_in": "HSEsol", "starting_structure": "a calculated one from the Materials Project", "before_relaxation": {"space_group": "P-3m1", "cell": {"a": 4.383, "c": 24.914}, "sites": [["Bi", "2d", "1/3", "2/3", 0.1505], ["Bi", "2d", "1/3", "2/3", 0.4173], ["Ge", "1a", 0, 0, 0], ["Te", "1b", 0, 0, 0.5], ["Te", "2c", 0, 0, 0.2199], ["Te", "2d", "1/3", "2/3", 0.652], ["Te", "2d", "1/3", "2/3", 0.9335]]}}, "values": {"volume_Å3_per_atom": 32.52, "density_g_per_cm3": 7.67, "formation_energy_eV_per_atom": -0.215, "band_gap_eV": 0.88, "least_direct_gap_eV": 0.88, "magnetic_order": "none"}, "notes_on_the_results": {"notes": ["Relaxed Bi₄GeTe₇: space group P-3m1, 12 atoms in the primitive cell, 32.52 Å³ per atom, 7.67 g/cm³", "Neighbours: Bi1 and Bi2 have 6 Te at 3.02 to 3.24 Å [BiTe₆ octahedron, angles 84 to 92°]. Ge has 6 Te at 2.98 Å [GeTe₆ octahedron, angles 87 to 93°]. Te1 has 6 Bi at 3.21 Å. Te2 and Te3 have 3 Bi at 3.02 to 3.03 Å. Te4 has 3 Ge at 2.98 Å and 3 Bi at 3.24 Å.", "The strongest bonds, judged by their lengths, form layers, and the shortest contact between those is Te–Te at 3.86 Å.", "Formation energy: −0.215 eV per atom, from rhombohedral Bi (space group R-3m), Ge (space group Fd-3m) and trigonal Te (space group P3_121).", "Magnetism: no moments.", "r²SCAN had relaxed the crystal to 34.77 Å³ per atom.", "Band gap (HSEsol): 0.88 eV, direct, at A. Spin–orbit coupling, which is left out, may narrow or close this gap. In our tests on 266 insulators with bismuth, pooled over methods from PBE and r²SCAN to hybrids and G₀W₀, it took 0.45 eV off the gap in the median, and up to 1.7. On this structure r²SCAN's gap is 0.79 eV, and direct."]}, "run_times": {"this_calculation": ["r²SCAN single point, 3 runs (12 atoms): from 7 s (25 k-points) to 17 s (200 k-points) on 4 vCPUs (AMD EPYC), summing to 33 s.", "r²SCAN relaxation (12 atoms, 27 k-points, 7 steps): 13 s on 4 vCPUs (AMD EPYC).", "r²SCAN relaxation (12 atoms, 144 k-points, 5 steps): 14 s on 16 vCPUs (Intel Xeon).", "HSEsol relaxation (12 atoms, 25 k-points, 7 steps): 6.2 min on 16 vCPUs (AMD EPYC).", "r²SCAN single point with band energies (12 atoms, 98 k-points, bands at 71 k-points): 8 s on 16 vCPUs (AMD EPYC).", "r²SCAN single point with band energies, 3 runs (12 atoms, 98 k-points): from 14 s (bands at 12 k-points) to 17 s (bands at 20 k-points) on 4 vCPUs (AMD EPYC), summing to 45 s.", "HSEsol single point with band energies (12 atoms, 98 k-points, bands at 6 k-points): 5.5 min on 16 vCPUs (AMD EPYC).", "Together these used 3.3 vCPU-hours."]}}